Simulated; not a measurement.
{"formula": "Li3Pu2ZrS6", "space_group": "C2/m", "property": "magnetic ground state among collinear orders", "method": {"name": "r²SCAN", "program": "dft", "known_error": "On compounds of Ce, Yb and the actinides in our tests, it told rightly whether a magnet has a net moment or is an antiferromagnet in 29 of 41, and gave moments to 30 of 43 that have no magnetic order."}, "notes": ["The moments are spins alone, and a site's is that within a sphere whose radius is about 0.4 of its atom's shortest bond.", "A label such as S1 counts that element's sites, in the structure's order.", "The values with spin–orbit coupling rest on a further run, with no atom moved and the spins started along c. All the others leave it out. A small change in an actinide's spin doesn't show that the coupling matters little.", "The polarisation is averaged over about 0.1 eV.", "A partly filled 5f shell has several states in r²SCAN, and a calculation can end in one that is up to 0.1 eV per atom above the lowest, with another gap and another ranking of the magnetic orders. In our tests, r²SCAN's volumes for metals with moments on plutonium ran from 6% too small to 10% too large.", "The moments on plutonium are the spins alone, without the orbital moment, which opposes the spin and is usually as large or larger. The real moments on plutonium, and their order, may be quite different, and in many such metals they vanish. With five 5f electrons plutonium's real moment is about 1 μB at most, and with six it is zero, so a larger spin here doesn't mean a larger real moment.", "r²SCAN can give a metal moments that are too large, or that the real one lacks, and can choose the wrong order."], "caution": "Some of these results are doubtful; see the notes after them.", "values": {"magnetic_order": "ferromagnetic", "kind_of_order_is_decided_in_this_method": false, "net_moment_μB_per_formula_unit": 11.0, "magnetisation_T": 0.52, "site_moments_μB": {"Pu": 4.86, "Zr": 0.25, "S1": -0.03, "S2": -0.03}, "spin_polarisation_at_fermi_level_percent": 100, "whole_band_gap_of_the_insulating_spin_eV": 2.61, "with_spin_orbit": {"sizes_of_spin_moments_μB": {"Pu": 4.65, "Zr": 0.29}, "net_spin_moment_μB_per_formula_unit": 10.69}, "without_it_on_the_same_k_points": {"sizes_of_spin_moments_μB": {"Pu": 4.86, "Zr": 0.25}, "net_spin_moment_μB_per_formula_unit": 11.0}, "list_of_orders": [{"order": "parallel spins", "energy_meV_per_magnetic_atom": 0}, {"order": "spins opposed in none of the Pu–Pu pairs at 3.90 Å, none at 3.94 Å and half at 6.53 Å", "energy_meV_per_magnetic_atom": 0.4}, {"order": "spins opposed in none of the Pu–Pu pairs at 3.90 Å, none at 3.94 Å and all at 6.53 Å", "energy_meV_per_magnetic_atom": 1.1}, {"order": "spins opposed in half of the Pu–Pu pairs at 3.90 Å, all at 3.94 Å and none at 6.53 Å", "energy_meV_per_magnetic_atom": 16.4}, {"order": "spins opposed in all of the Pu–Pu pairs at 3.90 Å, none at 3.94 Å and all at 6.53 Å", "energy_meV_per_magnetic_atom": 46}]}, "structure": {"cell": {"a": 6.828, "b": 11.667, "c": 6.529, "beta": 109.69}, "sites": [["Li", "2a", 0, 0, 0], ["Li", "4g", 0, 0.3476, 0], ["Pu", "4h", 0, 0.169, 0.5], ["Zr", "2d", 0, 0.5, 0.5], ["S", "4i", 0.2694, 0, 0.7463], ["S", "8j", 0.2401, 0.3437, 0.7514]], "relaxed_in": "r²SCAN", "starting_structure": "a calculated one from the Alexandria database"}, "ground_state": {"method": "r²SCAN", "program": "dft", "energy_above_hull_meV_per_atom": 37}, "notes_on_the_results": {"notes": ["By their coarse meshes of k-points, the list's energies can be several meV off.", "The magnetic order is undecided, since the lowest states are too close to rank with confidence. One of them has opposed spins and no net moment, and the values are for another.", "This is the lowest state found from 13 collinear starts. The list's distances and energies, per Pu, are from rougher runs with fewer k-points, on the structure relaxed from parallel spins. With the full k-points, and relaxed only where that promised a gain, the best other state of short period (spins opposed in none of the pairs at 3.90 Å, none at 3.94 Å and all at 6.53 Å) lies 1.6 meV per Pu higher. An order that turns over less often, as with two layers up and two down, or unevenly, as with one spin in four, lies closer to parallel spins, at +1.0 meV per Pu with the full k-points, but isn't counted as the best other state. The list leaves out further states, from +18.2 up.", "It is a half-metal, with its gap in the minority spin. DFT can miss strong correlation in the 5f bands of plutonium, so the real states at the Fermi level may be quite different."]}}